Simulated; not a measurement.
{"material": "amorphous SiO₂/largely crystalline HfO₂ with an oxide layer of 50% La and 50% Sc", "family": "dipole layers between amorphous silica and largely crystalline hafnia", "design": {"dopant": "La", "codopant": "Sc", "share": 50}, "added_cations_1e14_per_cm2": {"La": 3.63, "Sc": 3.63}, "method": "Learned potentials made this structure. NEP89 quenched the two films, and PET-MAD relaxed them, and then, with every mass set to 25 u, melted the middle of the stack at 5000 K, held it at 3200 K for 4.5 ps, cooled it to 1400 K in 9 ps and then to 100 K, and relaxed it. r²SCAN at 500 eV (PAW, Γ point, dipole correction) then relaxed it for up to 12 steps, towards 0.12 eV/Å. Atoms tagged 0 stayed where the potentials put them, and those tagged 2 moved as one body. The undoped stacks' and crystalline oxides' values were calculated beforehand in the DFT code, with the same PAW files. A threshold shift is the vacuum step of a blank, which is the same stack with a layer of HfO₂, less this stack's.", "check_against_measurements": "This method missed its check: for six elements, differences between mean shifts were 0.32 V off, where 0.25 was allowed and predicting no change gives 0.44. That supports a large change's direction, and not its size. The other quantities are unchecked. Measured with Sc alone, in other stacks: −0.05 V for a whole film of its oxide, with fixed charge taken out (Adachi et al., ECS Transactions 11(4), 157, 2007).", "limits": "There is no silicon channel, gate metal or fixed charge, and the layer was put at the interface by hand. The potentials have no explicit long-range electrostatics. PET-MAD's energies favour large dipoles more than r²SCAN's do, so it probably exaggerates differences between layers. The slab's free faces can set its gap. The melt's height is fixed by an assumed volume for each oxide, which the added thickness mostly repeats.", "note": "This is one small glass. Its step scatters from glass to glass by 0.6 to 1.2 V, depending on the layer, so only the mean of many is a prediction. A state's shares are as the DFT code divides it among the atoms, and another division would give other shares.", "zero_of_the_shifts": "The blank only adds HfO₂ to HfO₂, which should shift nothing, yet its vacuum step lies 0.26 ± 0.05 V from that of the stack with no layer, for an unknown cause. So the zero of these shifts is unsure by about that much, and those from the blank were mostly more negative than the measured ones.", "threshold_shift_of_all_cells_V": {"mean": -0.437, "standard_error": 0.065, "cells": 128, "mean_from_the_stack_with_no_layer": -0.172}, "r2SCAN": {"vacuum_step_hafnia_less_silica_eV": -1.042, "slab_gap_eV": 3.626, "highest_filled_state_shares": {"Si": 0.0, "O": 0.95, "Hf": 0.04, "Sc": 0.01, "La": 0.0}, "lowest_empty_state_shares": {"Si": 0.0, "O": 0.41, "Hf": 0.59, "Sc": 0.0, "La": 0.0}, "threshold_shift_V": -0.871, "largest_force_left_eV_per_angstrom": 0.086, "dopants": {"La": {"effective_coordination_number": 4.37, "oxygen_bond_angstrom": 2.382, "share_of_its_oxygens_on_Si": 0.42, "share_of_its_oxygens_on_Hf": 0.58}, "Sc": {"effective_coordination_number": 5.18, "oxygen_bond_angstrom": 2.116, "share_of_its_oxygens_on_Si": 0.26, "share_of_its_oxygens_on_Hf": 0.84}}, "Si_O_Si_bridges": 42, "oxygens_on_one_Si": 12, "O_O_bonds": 0}, "structure_from_the_learned_potentials": {"cell_angstrom": [10.5, 10.5, 29.0], "elements": "Si Si O O O O Si Si O Si Si Si O O Si O O O O O Si Si Si O Si Si O O Si Si O Si O O O O O Si Si O O O O O O O O O O O Si O Si O O O Si O O O Si O O O O O O O O Si Si O O O O O O O O Hf Hf O Hf Hf O O Hf O O Hf Hf O O O Hf O O O O O O O Hf O O Hf Hf Hf Hf O O Hf Hf O O O Hf Hf O O O O O O Hf O O Hf Hf O O O O Hf O O Hf O O O Hf O Hf O O O Sc La Sc O La O O O O La O Sc O O La Sc O O", "tags": "01010001011101111101010101100000111011110001101110110101101000011001101012222211222222211221121212121111111222211221222111212212121221111122111111111111111111111111", "positions_angstrom": [[0.085, 1.847, 6.256], [1.104, 8.261, 9.316], [5.733, 1.923, 8.919], [1.872, 2.469, 11.247], [9.48, 2.924, 5.625], [9.494, 8.159, 6.196], [8.336, 3.964, 6.252], [0.602, 4.174, 13.928], [6.788, 7.422, 5.967], [2.607, 3.833, 10.913], [5.947, 1.083, 10.383], [4.65, 9.726, 12.431], [6.843, 3.628, 5.678], [1.519, 5.053, 10.54], [6.254, 8.625, 10.386], [1.205, 5.659, 14.45], [2.4, 9.806, 16.437], [7.587, 7.715, 10.568], [8.656, 5.58, 6.148], [6.37, 5.071, 16.539], [0.212, 9.227, 6.548], [10.439, 4.717, 10.867], [4.4, 2.756, 8.524], [1.126, 7.509, 12.577], [8.275, 7.118, 6.628], [8.756, 6.996, 9.732], [1.459, 9.244, 10.584], [4.267, 8.167, 5.185], [3.259, 9.254, 5.935], [3.869, 7.798, 8.304], [1.657, 8.867, 5.824], [5.261, 3.991, 5.938], [4.823, 9.819, 14.008], [9.094, 5.577, 10.458], [9.21, 1.257, 12.595], [4.216, 2.88, 5.313], [5.756, 8.603, 11.937], [8.417, 0.506, 13.751], [3.474, 3.619, 13.669], [3.69, 3.538, 9.739], [1.594, 2.156, 5.707], [10.28, 0.24, 6.06], [2.362, 7.375, 8.731], [4.996, 8.039, 9.491], [3.349, 8.718, 12.27], [8.092, 7.309, 8.248], [8.693, 1.521, 9.533], [3.447, 4.452, 12.235], [6.445, 2.144, 11.512], [3.715, 9.208, 7.506], [6.23, 2.471, 13.127], [6.657, 10.151, 9.978], [5.203, 6.975, 5.864], [4.601, 2.464, 13.521], [8.313, 3.641, 7.833], [8.22, 9.417, 13.483], [1.762, 8.945, 12.188], [0.012, 2.103, 7.858], [10.287, 7.508, 9.804], [4.516, 6.73, 7.304], [3.172, 1.799, 5.984], [5.078, 5.465, 5.239], [3.427, 1.845, 7.595], [9.395, 6.428, 13.703], [10.179, 3.457, 9.903], [3.462, 0.288, 5.428], [4.916, 3.97, 7.551], [7.012, 0.318, 17.857], [4.654, 0.404, 11.294], [9.313, 2.744, 8.726], [0.383, 6.984, 13.926], [0.502, 9.185, 8.166], [0.153, 8.249, 14.934], [4.305, 4.295, 22.002], [1.829, 2.539, 23.76], [4.638, 6.044, 23.814], [9.888, 2.537, 23.814], [1.829, 6.042, 23.761], [0.504, 2.762, 19.802], [7.324, 6.015, 18.112], [3.195, 9.541, 22.287], [7.078, 9.543, 23.758], [5.783, 7.79, 23.388], [0.531, 4.286, 23.39], [4.305, 0.792, 22.003], [1.778, 7.792, 21.801], [0.53, 7.788, 23.388], [8.676, 9.956, 20.056], [10.373, 8.454, 17.948], [0.534, 0.787, 23.39], [8.446, 9.54, 22.287], [8.401, 5.886, 20.028], [4.43, 4.185, 17.968], [9.558, 0.789, 22.002], [9.629, 2.246, 16.433], [7.028, 7.788, 21.801], [4.402, 7.2, 15.879], [1.829, 9.54, 23.76], [9.376, 0.586, 15.107], [7.079, 6.043, 23.761], [6.788, 3.913, 13.55], [7.009, 8.048, 18.595], [5.087, 4.172, 19.881], [8.812, 6.302, 16.632], [3.278, 2.901, 20.136], [1.914, 8.728, 17.992], [9.182, 4.081, 19.581], [3.194, 6.044, 22.287], [5.78, 0.79, 23.389], [4.637, 9.54, 23.814], [7.076, 2.54, 23.759], [6.819, 0.826, 19.742], [8.408, 7.918, 14.748], [9.888, 6.038, 23.812], [1.778, 4.291, 21.804], [0.303, 5.514, 19.345], [8.444, 2.538, 22.288], [8.445, 6.038, 22.287], [4.635, 2.544, 23.815], [9.636, 0.818, 18.001], [1.062, 1.603, 16.095], [3.316, 5.695, 20.196], [9.555, 4.286, 22.003], [5.62, 2.296, 19.336], [3.195, 2.543, 22.287], [7.028, 0.79, 21.803], [2.012, 6.793, 17.208], [5.78, 4.292, 23.39], [3.574, 5.554, 16.704], [7.025, 4.292, 21.804], [8.487, 2.241, 20.232], [1.778, 0.793, 21.802], [9.556, 7.789, 22.0], [5.368, 7.999, 19.859], [7.665, 8.973, 16.232], [5.713, 6.04, 19.444], [8.571, 9.366, 18.001], [7.223, 4.053, 18.758], [4.306, 7.792, 22.0], [9.888, 9.538, 23.814], [10.423, 0.853, 19.861], [9.702, 3.888, 17.667], [1.913, 4.39, 19.637], [5.587, 9.878, 20.238], [6.917, 6.691, 14.374], [3.794, 8.409, 18.763], [7.802, 4.738, 15.078], [4.857, 6.76, 13.752], [0.907, 10.356, 15.093], [1.264, 10.183, 13.063], [0.069, 1.11, 10.933], [4.718, 1.527, 16.672], [3.859, 4.695, 14.853], [1.563, 10.468, 19.125], [1.921, 3.203, 13.97], [5.346, 9.833, 16.264], [1.958, 4.283, 17.541], [0.23, 5.764, 17.372], [6.938, 1.217, 13.929], [9.93, 3.755, 14.938], [2.755, 1.8, 17.68], [6.136, 3.008, 17.237], [10.455, 4.29, 12.431], [7.727, 2.839, 16.064]]}, "structure_after_r2SCAN": {"cell_angstrom": [10.5, 10.5, 29.0], "elements": "Si Si O O O O Si Si O Si Si Si O O Si O O O O O Si Si Si O Si Si O O Si Si O Si O O O O O Si Si O O O O O O O O O O O Si O Si O O O Si O O O Si O O O O O O O O Si Si O O O O O O O O Hf Hf O Hf Hf O O Hf O O Hf Hf O O O Hf O O O O O O O Hf O O Hf Hf Hf Hf O O Hf Hf O O O Hf Hf O O O O O O Hf O O Hf Hf O O O O Hf O O Hf O O O Hf O Hf O O O Sc La Sc O La O O O O La O Sc O O La Sc O O", "tags": "01010001011101111101010101100000111011110001101110110101101000011001101012222211222222211221121212121111111222211221222111212212121221111122111111111111111111111111", "positions_angstrom": [[0.085, 1.847, 6.256], [1.093, 8.251, 9.311], [5.733, 1.923, 8.919], [1.805, 2.49, 11.188], [9.48, 2.924, 5.625], [9.494, 8.159, 6.196], [8.336, 3.964, 6.252], [0.36, 4.264, 13.896], [6.788, 7.422, 5.967], [2.511, 3.856, 10.82], [5.854, 1.088, 10.366], [4.539, 9.75, 12.374], [6.843, 3.628, 5.678], [1.44, 5.07, 10.396], [6.223, 8.652, 10.403], [0.907, 5.741, 14.538], [2.038, 9.952, 16.315], [7.58, 7.782, 10.571], [8.656, 5.58, 6.148], [5.963, 5.255, 16.279], [0.212, 9.227, 6.548], [10.369, 4.767, 10.794], [4.4, 2.756, 8.524], [1.039, 7.523, 12.6], [8.275, 7.118, 6.628], [8.724, 7.031, 9.729], [1.417, 9.241, 10.573], [4.267, 8.167, 5.185], [3.259, 9.254, 5.935], [3.869, 7.798, 8.304], [1.657, 8.867, 5.824], [5.261, 3.991, 5.938], [4.681, 10.013, 13.919], [9.007, 5.577, 10.372], [9.134, 1.416, 12.627], [4.216, 2.88, 5.313], [5.646, 8.614, 11.922], [8.181, 0.618, 13.63], [3.208, 3.628, 13.579], [3.661, 3.555, 9.713], [1.594, 2.156, 5.707], [10.28, 0.24, 6.06], [2.362, 7.375, 8.731], [4.994, 8.041, 9.483], [3.251, 8.714, 12.274], [8.092, 7.309, 8.248], [8.696, 1.493, 9.497], [3.257, 4.511, 12.172], [6.246, 2.238, 11.435], [3.715, 9.208, 7.506], [5.955, 2.585, 13.024], [6.624, 10.181, 10.012], [5.203, 6.975, 5.864], [4.33, 2.475, 13.412], [8.313, 3.641, 7.833], [8.006, 9.55, 13.252], [1.667, 8.956, 12.184], [0.012, 2.103, 7.858], [10.28, 7.486, 9.796], [4.516, 6.73, 7.304], [3.172, 1.799, 5.984], [5.078, 5.465, 5.239], [3.427, 1.845, 7.595], [9.175, 6.553, 13.553], [10.115, 3.445, 9.929], [3.462, 0.288, 5.428], [4.916, 3.97, 7.551], [6.564, 0.545, 17.598], [4.536, 0.389, 11.194], [9.313, 2.744, 8.726], [0.144, 7.078, 13.885], [0.502, 9.185, 8.166], [-0.147, 8.369, 14.833], [3.715, 4.504, 21.758], [1.238, 2.748, 23.515], [4.047, 6.253, 23.569], [9.297, 2.746, 23.57], [1.238, 6.251, 23.516], [-0.035, 2.947, 19.637], [6.821, 6.232, 17.864], [2.604, 9.75, 22.042], [6.487, 9.752, 23.514], [5.192, 7.999, 23.144], [-0.06, 4.496, 23.145], [3.714, 1.001, 21.758], [1.187, 8.001, 21.557], [-0.06, 7.997, 23.144], [8.132, 10.146, 19.836], [9.896, 8.732, 17.683], [-0.057, 0.997, 23.145], [7.855, 9.749, 22.042], [7.854, 6.094, 19.817], [3.971, 4.378, 17.715], [8.967, 0.998, 21.757], [9.204, 2.369, 16.274], [6.437, 7.997, 21.557], [3.936, 7.273, 15.593], [1.238, 9.749, 23.515], [8.994, 0.604, 15.076], [6.489, 6.252, 23.517], [6.378, 4.093, 13.389], [6.5, 8.265, 18.35], [4.567, 4.384, 19.638], [8.39, 6.431, 16.41], [2.748, 3.098, 19.893], [1.438, 8.881, 17.837], [8.65, 4.283, 19.354], [2.603, 6.253, 22.043], [5.19, 1.0, 23.145], [4.046, 9.75, 23.569], [6.485, 2.749, 23.514], [6.317, 1.039, 19.482], [8.119, 8.065, 14.568], [9.298, 6.247, 23.567], [1.187, 4.5, 21.559], [-0.237, 5.702, 19.077], [7.854, 2.747, 22.043], [7.854, 6.248, 22.042], [4.044, 2.753, 23.57], [9.166, 1.019, 17.851], [0.646, 1.738, 15.969], [2.764, 5.883, 19.957], [8.965, 4.496, 21.758], [5.112, 2.511, 19.101], [2.604, 2.752, 22.042], [6.437, 0.999, 21.558], [1.525, 6.961, 17.055], [5.189, 4.501, 23.146], [3.054, 5.713, 16.479], [6.434, 4.501, 21.559], [7.928, 2.448, 20.004], [1.187, 1.002, 21.558], [8.965, 7.999, 21.755], [4.912, 8.208, 19.661], [7.224, 9.065, 16.006], [5.175, 6.248, 19.157], [8.098, 9.599, 17.756], [6.738, 4.267, 18.502], [3.716, 8.002, 21.756], [9.297, 9.747, 23.569], [9.939, 1.037, 19.698], [9.24, 4.012, 17.471], [1.36, 4.577, 19.41], [5.027, 10.121, 19.932], [6.691, 6.796, 14.14], [3.325, 8.572, 18.561], [7.48, 4.893, 14.919], [4.635, 6.622, 13.548], [0.561, 10.49, 14.99], [1.11, 10.211, 12.995], [-0.003, 1.096, 10.956], [4.279, 1.684, 16.484], [3.563, 4.7, 14.753], [1.08, 10.624, 18.973], [1.648, 3.256, 13.9], [4.858, 9.91, 16.169], [1.467, 4.42, 17.334], [-0.214, 5.839, 17.081], [6.739, 1.371, 13.785], [9.603, 3.862, 14.795], [2.366, 1.943, 17.561], [5.675, 3.198, 16.975], [10.377, 4.466, 12.369], [7.322, 3.009, 15.861]]}, "run_times": ["melt and quench of 2 cells with the learned potential PET-MAD, 64 runs (164 atoms): 2,180 to 5,998 s each on 4 vCPUs (AMD EPYC, Intel Xeon).", "r²SCAN relaxation, 128 runs (164 atoms): 141 to 934 s each on 16 vCPUs (AMD EPYC, Intel Xeon).", "HSE06 single point, 4 runs (164 atoms): 595 to 769 s each on 16 vCPUs (AMD EPYC, Intel Xeon)."]}